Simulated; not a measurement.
{"formula": "LaHgTc2O8", "space_group": "P-3m1", "property": "electric field gradients and quadrupole couplings", "method": {"name": "r²SCAN+rVV10", "program": "dft", "known_error": "These runs use the DFT code's usual PAW data, as the ground state did."}, "notes": ["The gradients are for atoms at rest. Vzz is the tensor's principal value of largest size. A coupling is the size of eQVzz/h, for the isotope's tabulated quadrupole moment Q (Stone, IAEA, INDC(NDS)-0833, 2021). A site's number counts its element's sites in the structure's order.", "Spin–orbit coupling is left out, which can move the gradients at and beside Hg. In our tests it moved some heavy elements' by next to nothing, and Bi's in Bi₂Se₃ by over half.", "We haven't compared a gradient at Hg with measurement, so the known error doesn't cover it.", "The gradients are those of the magnetic state, whose order, uneven filling of the orbitals or slight distortion can give a site a gradient or an asymmetry that the structure's symmetry forbids. Where it makes a site's atoms differ, the largest is given. An NQR line leaves out the hyperfine field of that order, which would split it.", "The remaining notes are on the crystal's structure and ground state.", "Without a U, r²SCAN+rVV10 can turn an insulating oxide or halide with moments into a metal.", "r²SCAN+rVV10 can give a metal moments that are too large, or that the real one lacks, and can choose the wrong order."], "caution": "Some of these results are doubtful; see the notes after them.", "structure": {"cell": {"a": 6.416, "c": 7.077}, "sites": [["La", "1a", 0, 0, 0], ["Hg", "1b", 0, 0, 0.5], ["Tc", "2d", "1/3", "2/3", 0.2578], ["O", "2d", "1/3", "2/3", 0.4974], ["O", "6i", 0.1858, 0.8142, 0.1722]], "relaxed_in": "r²SCAN+rVV10", "starting_structure": "a calculated one from the Alexandria database"}, "values": {"sites": {"La": {"Vzz_1e21_V_per_m2": 10.8, "asymmetry": 0.0, "isotope": "139La", "quadrupole_coupling_size_MHz": 53.6, "highest_NQR_line_MHz": 11.5}, "Hg": {"Vzz_1e21_V_per_m2": 1.95, "asymmetry": 0.0, "Vzz_axis": "along c", "isotope": "201Hg", "quadrupole_coupling_size_MHz": 18.2, "highest_NQR_line_MHz": 9.11}, "Tc": {"Vzz_1e21_V_per_m2": -0.12, "asymmetry": 0.0, "isotope": "99Tc", "quadrupole_coupling_size_MHz": 0.365, "highest_NQR_line_MHz": 0.061}, "O1": {"Vzz_1e21_V_per_m2": 2.6, "asymmetry": 0.0, "isotope": "17O", "quadrupole_coupling_size_MHz": 1.61, "highest_NQR_line_MHz": 0.482}, "O2": {"Vzz_1e21_V_per_m2": 4.29, "asymmetry": 0.3, "isotope": "17O", "quadrupole_coupling_size_MHz": 2.66, "highest_NQR_line_MHz": 0.784}}}, "ground_state": {"method": "r²SCAN+rVV10", "program": "dft", "energy_above_hull_meV_per_atom": 138, "magnetic_order": "ferromagnetic"}, "notes_on_the_results": {"notes": ["At La, Tc, O1 and O2, a coarser mesh of k-points may change the gradient by up to a quarter, or by 0.04 × 10²¹ V/m² where it is small.", "The remaining notes are on the crystal's structure and ground state.", "The crystal's strongest bonds, judged by their lengths, formed layers before its relaxation, and now form a three-dimensional network.", "The Tc ions lie on a symmetry axis and, by a rough count from the net moment, may have their d level partly filled. Uniform strains that split it led to no clearly lower state, but no run started from a Jahn–Teller distortion that alternates from ion to ion. So r²SCAN+rVV10 could have missed a gap that needs such a distortion, or an order of the orbitals or charges.", "The ground state's Fermi level lies about 0.4 eV above a gap of about 1.6 eV, with 1 electron between them for every 12 atoms."]}, "run_times": {"this_property": ["r²SCAN+rVV10 single point with electric field gradients (12 atoms, 900 k-points, spin-polarised): 2.9 min on 4 vCPUs (Intel Xeon).", "r²SCAN+rVV10 single point with electric field gradients on a coarser k-mesh as a check (12 atoms, 448 k-points, spin-polarised): 1.9 min on 4 vCPUs (Intel Xeon).", "Together these used 19 vCPU-minutes."]}}